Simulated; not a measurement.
{"formula": "LaAg2Ga", "space_group": "Amm2", "property": "relaxed structure and formation energy", "method": {"name": "r²SCAN", "program": "dft", "known_error": "On alloys and other crystals with few anions or none in our tests, it missed measured formation enthalpies by 0.05 eV per atom and volumes by 1.5% on average. Its competing phases and elements may have used any of our builds. Put on one zero, their energies agreed within 0.13 meV per atom in nine of ten, but about one magnetic run in fifty ended in another state."}, "notes": ["A learned potential took the relaxation's first steps, and DFT finished it. No distortion of lower symmetry was looked for, except any that an order of spins or orbitals brings, so the crystal may be unstable against one.", "The hull is built from a list of measured and predicted phases of these elements, in the same method. Most of those were relaxed by a learned potential and then loosely by DFT, which in a few left the potential's cell as it was.", "In our tests the cohesive energies of 22 transition metals missed by 0.4 eV per atom on average, and a compound carries its elements' errors in proportion.", "The states at the Fermi level are averaged over about 0.1 eV.", "A label such as La1 counts that element's sites, in the structure's order.", "The formation energy is relative to double hcp La, fcc Ag and α-Ga."], "values": {"formation_energy_eV_per_atom": -0.387, "energy_above_hull_meV_per_atom": 68, "cohesive_energy_eV_per_atom": 3.51, "band_gap_eV": 0.0, "states_at_fermi_level_per_eV_per_atom": 0.51, "unenhanced_sommerfeld_coefficient_mJ_per_K2_per_mol_of_atoms": 1.2, "density_g_per_cm3": 8.03, "volume_Å3_per_atom": 21.93, "magnetic_order": "none", "dimensions_of_bonding": 3, "is_polar": true, "nearest_neighbours_Å": {"Ga–Ga": 2.64, "Ag–Ga": 2.72, "La–Ag": 3.11}, "neighbours": {"La1": "7 Ag (1 at 3.11, 4 at 3.16 and 2 at 3.25 Å) and 6 Ga (2 at 3.26 and 4 at 3.59 Å)", "La2": "11 Ag at 3.15 to 3.66 Å and 4 Ga at 3.21 Å", "Ag1": "4 Ga at 2.76 Å, 2 Ag at 2.98 Å and 5 La (1 at 3.11, 2 at 3.25 and 2 at 3.66 Å)", "Ag2": "2 Ga at 2.81 Å, 4 Ag at 2.89 Å and 3 La (2 at 3.15 and 1 at 3.26 Å)", "Ag3": "1 Ga at 2.72 Å, 4 Ag (1 at 2.76, 2 at 2.89 and 1 at 2.98 Å) and 5 La (2 at 3.16, 1 at 3.44 and 2 at 3.51 Å)", "Ga": "1 Ga at 2.64 Å, 4 Ag (1 at 2.72, 2 at 2.76 and 1 at 2.81 Å) and 5 La (2 at 3.21, 1 at 3.26 and 2 at 3.59 Å)"}, "lowest_mixture_of_other_formulas": [{"formula": "La14Ag51", "space_group": "P-6", "share_of_atoms": 0.58, "formation_energy_eV_per_atom": -0.253, "structure_is_from": "the Materials Project"}, {"formula": "LaGa2", "space_group": "P6/mmm", "share_of_atoms": 0.375, "formation_energy_eV_per_atom": -0.819, "structure_is_from": "the Materials Project"}, {"formula": "Ag", "share_of_atoms": 0.045}], "energy_above_that_mixture_meV_per_atom": 68}, "structure": {"cell": {"a": 7.011, "b": 4.648, "c": 10.767}, "sites": [["La", "2a", 0, 0, 0], ["La", "2b", 0.5, 0, 0.1897], ["Ag", "2a", 0, 0, 0.2886], ["Ag", "2b", 0.5, 0, 0.8872], ["Ag", "4c", 0.3034, 0, 0.482], ["Ga", "4c", 0.1882, 0, 0.7231]], "relaxed_in": "r²SCAN", "before_relaxation": {"source": "a calculated one from the Alexandria database", "space_group": "Amm2", "cell": {"a": 7.06, "b": 4.683, "c": 10.804}, "sites": [["La", "2a", 0, 0, 0], ["La", "2b", 0.5, 0, 0.1883], ["Ag", "2a", 0, 0, 0.2889], ["Ag", "2b", 0.5, 0, 0.8862], ["Ag", "4c", 0.3017, 0, 0.4814], ["Ga", "4c", 0.1902, 0, 0.7236]]}}, "notes_on_the_results": {"notes": ["Another structure of this formula, one built by analogy in space group Fm-3m, lies 106 meV per atom above the crystal.", "No lower state came from starting with parallel or opposed spins."]}, "run_times": {"relaxation_and_ground_state": ["The learned potential PET-MAD, first guess at the structure, which DFT may not use (8 atoms): 11 s on 4 vCPUs (Intel Xeon).", "r²SCAN single point, 7 runs (8 atoms): from 11 s (192 k-points, light settings) to 26 s (192 k-points, spin-polarised, light settings) on 4 vCPUs, summing to 2.2 min.", "r²SCAN single point, 4 runs (16 atoms, 96 k-points, spin-polarised, light settings): 12 to 36 s each on 16 vCPUs, summing to 92 s.", "r²SCAN relaxation (8 atoms, 240 k-points, 5 steps): 14 s on 16 vCPUs (Intel Xeon).", "r²SCAN single point with band energies (8 atoms, 240 k-points, bands at 244 k-points): 11 s on 16 vCPUs (AMD EPYC).", "Together these used 41 vCPU-minutes."]}}